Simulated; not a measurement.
{"formula": "Sr2Ag2SbP", "space_group": "P-6m2", "property": "surface energy and work function", "of": {"face": "(0 0 0 1)", "terminations": ["half a plane of Sr, with AgSb at 2.20 Å beneath it as cut", "half a plane of Sr, with AgP at 1.99 Å beneath it as cut"]}, "method": {"name": "r²SCAN+rVV10 on a slab", "program": "dft", "known_error": "In our r²SCAN tests, work functions were 0.2 eV too low on average and up to 0.7 (37 faces of 16 crystals), and five elements' mean surface energies within 21% of measurement; compounds' are untested."}, "notes": ["The surface stress is rough: in our test on one face of a metal, it went from 0.8 to 1.9 N/m with the mesh and the thickness.", "The cut leaves half of one plane on each side, and a face that ends in a whole plane can have very different values.", "The cut breaks 16.4 Sr–Ag (3.32 to 3.45 Å), 8.2 Sr–P (3.32 Å) and 8.2 Sr–Sb (3.45 Å) bonds per nm², for the two new faces together.", "The slab's two sides differ, so its energy and stress are their means, and any pair of numbers is in the order of the terminations.", "The slab is bare and stoichiometric. A learned potential (PET-OMat) chose its cut and starting positions, from which r²SCAN+rVV10 relaxed it, with its middle held. A reconstruction may have been missed, and no other thickness was tried.", "The values leave out spin–orbit coupling."], "caution": "Some of these results are doubtful; see the notes after them.", "structure": {"cell": {"a": 4.598, "c": 8.387}, "sites": [["Sr", "2g", 0, 0, 0.2377], ["Ag", "1c", "1/3", "2/3", 0], ["Ag", "1f", "2/3", "1/3", 0.5], ["Sb", "1d", "1/3", "2/3", 0.5], ["P", "1e", "2/3", "1/3", 0]], "relaxed_in": "r²SCAN+rVV10", "starting_structure": "a calculated one from the Open Quantum Materials Database", "slab": {"atoms": 24, "thickness_A": 16.8, "surface_cell": {"a": 4.6, "b": 7.96, "gamma": 90.0}}}, "values": {"mean_surface_energy_J_per_m2": 1.03, "work_function_eV": [1.72, 1.82], "mean_tensile_surface_stress_averaged_over_directions_N_per_m": 0.0, "outer_atoms_move_out_from_slab_middle_A": [{"Sr": -0.34}, {"Sr": -0.37}]}, "ground_state": {"method": "r²SCAN+rVV10", "program": "dft", "energy_above_hull_meV_per_atom": 41, "magnetic_order": "none"}, "notes_on_the_results": {"notes": ["Those differ slightly, which adds to the error of any difference between the runs, and can by itself fail a check.", "The remaining notes are on the crystal's structure and ground state.", "The crystal's relaxation began in space group P3m1 with 6 atoms in the primitive cell, and ended within 0.03 Å of the higher symmetry of space group P-6m2.", "The ground state's bands, in r²SCAN+rVV10, touch or overlap only slightly, and that functional can close a real gap."]}, "run_times": {"this_property": ["The learned potential PET-OMat, first guess at the structure, which DFT may not use (6 atoms): 12 s on 4 vCPUs (AMD EPYC).", "The learned potential PET-OMat, screening and relaxations of candidate slabs, 3 runs (at most 112 atoms): from 22 s (1 face) to 3.6 min (13 faces) on 16 vCPUs (AMD EPYC), summing to 5.1 min.", "r²SCAN+rVV10 relaxation in a fixed cell, 2 runs (cell with vacuum, 5 steps): 54 s (24 atoms, 40 k-points) and 86 s (42 atoms, 15 k-points) on 16 vCPUs (AMD EPYC).", "r²SCAN+rVV10 single point, 5 runs: from 34 s (6 atoms, 1,428 k-points) to 2.1 min (42 atoms, 35 k-points, cell with vacuum) on 16 vCPUs (AMD EPYC), summing to 5.0 min.", "r²SCAN+rVV10 single point with band energies, 2 runs (cell with vacuum): 81 s (24 atoms, 84 k-points, bands at 22 k-points) and 2.6 min (42 atoms, 35 k-points, bands at 17 k-points) on 16 vCPUs (AMD EPYC).", "r²SCAN+rVV10 relaxation in a fixed cell (24 atoms, 40 k-points, cell with vacuum, 6 steps): 8.7 min on 16 vCPUs (Intel Xeon).", "r²SCAN+rVV10 single point (24 atoms, 84 k-points, cell with vacuum): 2.8 min on 16 vCPUs (Intel Xeon).", "Together these used 7.5 vCPU-hours.", "These runs were for 3 cuts of its faces together."]}}